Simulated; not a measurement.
{"formula": "Ba2YOsO6", "space_group": "Fm-3m", "property": "Bader charges", "method": {"name": "r²SCAN, with Bader's analysis of the density", "program": "our DFT code", "known_error": "In our tests on over 100 crystals, our DFT code's and VASP's mean charges of an element differed by 0.01 e in the median, and by about 0.3 e at most, in perchlorates, where our DFT code's match a calculation with all the electrons."}, "notes": ["A Bader charge is not an oxidation state: in a salt it's usually smaller, and in an alloy it also counts how the atoms share the space.", "Our own script averages the atoms' charges, and gives any maximum of the density on a bond between two like atoms of a non-metal or metalloid to those atoms.", "The values leave out spin–orbit coupling.", "The remaining notes are on the crystal's structure and ground state.", "The magnetic orders were compared without spin–orbit coupling, which is strong on Os, and can change which is lowest.", "r²SCAN can choose the wrong magnetic order, or give one to a crystal that really has none."], "caution": "The crystal's structure or ground state is in some doubt; see the notes after the results.", "values": {"mean_charges_e": {"Ba": 1.58, "Y": 2.19, "Os": 2.35, "O": -1.28}, "mean_basin_volumes_Å3": {"Ba": 22.6, "Y": 11.7, "Os": 10.5, "O": 13.2}}, "structure": {"cell": {"a": 8.372}, "sites": [["Ba", "8c", 0.25, 0.25, 0.25], ["Y", "4a", 0, 0, 0], ["Os", "4b", 0.5, 0.5, 0.5], ["O", "24e", 0.2653, 0, 0]], "relaxed_in": "r²SCAN", "starting_structure": "a calculated one from the Materials Project"}, "ground_state": {"method": "r²SCAN", "program": "our DFT code", "energy_above_hull_meV_per_atom": 0, "magnetic_order": "antiferromagnetic"}, "notes_on_the_results": {"notes": ["The remaining notes are on the crystal's structure and ground state.", "Without a U, the gap in r²SCAN of a compound with moments on an open d shell can be several times too narrow."]}, "run_times": {"this_property": ["Our DFT code, r²SCAN single point with Bader charges (20 atoms, 150 k-points, spin-polarised): 18 s on 16 vCPUs (AMD EPYC)."]}}